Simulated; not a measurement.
{"material": "amorphous SiO₂/largely crystalline HfO₂ with an oxide layer of 50% Mg and 50% Y", "family": "dipole layers between amorphous silica and largely crystalline hafnia", "design": {"dopant": "Mg", "codopant": "Y", "share": 50}, "added_cations_1e14_per_cm2": {"Mg": 3.63, "Y": 3.63}, "method": "Learned potentials made this structure. NEP89 quenched the two films, and PET-MAD relaxed them, and then, with every mass set to 25 u, melted the middle of the stack at 5000 K, held it at 3200 K for 4.5 ps, cooled it to 1400 K in 9 ps and then to 100 K, and relaxed it. r²SCAN at 500 eV (PAW, Γ point, dipole correction) then relaxed it for up to 12 steps, towards 0.12 eV/Å. Atoms tagged 0 stayed where the potentials put them, and those tagged 2 moved as one body. The undoped stacks' and crystalline oxides' values were calculated beforehand in the DFT code, with the same PAW files. A threshold shift is the vacuum step of a blank, which is the same stack with a layer of HfO₂, less this stack's.", "check_against_measurements": "This method missed its check: for six elements, differences between mean shifts were 0.32 V off, where 0.25 was allowed and predicting no change gives 0.44. That supports a large change's direction, and not its size. The other quantities are unchecked. Measured with Y alone, in other stacks: −0.14 V for 0.1 nm of its oxide, and −0.22 V for 0.7 nm (Zheng et al., IEEE Transactions on Electron Devices, 2022).", "limits": "There is no silicon channel, gate metal or fixed charge, and the layer was put at the interface by hand. The potentials have no explicit long-range electrostatics. PET-MAD's energies favour large dipoles more than r²SCAN's do, so it probably exaggerates differences between layers. The slab's free faces can set its gap. The melt's height is fixed by an assumed volume for each oxide, which the added thickness mostly repeats.", "note": "This is one small glass. Its step scatters from glass to glass by 0.6 to 1.2 V, depending on the layer, so only the mean of many is a prediction. A state's shares are as the DFT code divides it among the atoms, and another division would give other shares.", "zero_of_the_shifts": "The blank only adds HfO₂ to HfO₂, which should shift nothing, yet its vacuum step lies 0.26 ± 0.05 V from that of the stack with no layer, for an unknown cause. So the zero of these shifts is unsure by about that much, and those from the blank were mostly more negative than the measured ones.", "threshold_shift_of_all_cells_V": {"mean": -0.422, "standard_error": 0.072, "cells": 128, "mean_from_the_stack_with_no_layer": -0.158}, "r2SCAN": {"vacuum_step_hafnia_less_silica_eV": -1.129, "slab_gap_eV": 4.271, "highest_filled_state_shares": {"O": 0.95, "Si": 0.0, "Hf": 0.04, "Y": 0.0, "Mg": 0.0}, "lowest_empty_state_shares": {"O": 0.4, "Si": 0.01, "Hf": 0.57, "Y": 0.02, "Mg": 0.01}, "threshold_shift_V": -0.561, "largest_force_left_eV_per_angstrom": 0.061, "dopants": {"Mg": {"effective_coordination_number": 3.96, "oxygen_bond_angstrom": 1.981, "share_of_its_oxygens_on_Si": 0.6, "share_of_its_oxygens_on_Hf": 0.73}, "Y": {"effective_coordination_number": 5.84, "oxygen_bond_angstrom": 2.308, "share_of_its_oxygens_on_Si": 0.65, "share_of_its_oxygens_on_Hf": 0.57}}, "Si_O_Si_bridges": 38, "oxygens_on_one_Si": 20, "O_O_bonds": 0}, "structure_from_the_learned_potentials": {"cell_angstrom": [10.5, 10.5, 29.0], "elements": "O O O O O O O O O Si O O Si Si O Si Si Si O O O O O O O Si O O O O O Si O O O O O O O O O O Si Si Si O Si O O O Si O O O Si Si O O Si Si Si O Si O Si Si O O Si O Si Si O Hf O O O O O O O Hf Hf O O O Hf Hf O Hf O O O Hf Hf O Hf O O O Hf O O O O O O Hf O O O O Hf O O Hf O Hf Hf O O O O Hf O Hf O O O O O Hf O Hf Hf O Hf Hf O Hf O Hf O O O Y O Mg O Mg Mg Y O O Mg Y O O O O Y O", "tags": "100100010010101110101101110110001101111000110010000000101110111110110000222121121221112121122211111112121211212221111122122112111222221221222122111111111111111111", "positions_angstrom": [[0.678, 1.559, 13.337], [7.977, 2.748, 7.095], [0.426, 9.484, 7.677], [5.128, 3.862, 15.15], [2.584, 2.646, 5.967], [4.185, 0.449, 6.429], [9.515, 9.741, 5.491], [1.664, 5.7, 10.168], [2.039, 4.202, 7.994], [7.746, 1.691, 8.29], [3.46, 7.01, 15.242], [6.371, 1.012, 7.834], [2.628, 0.697, 9.607], [0.568, 9.525, 6.051], [1.59, 3.42, 17.488], [5.297, 5.144, 10.072], [1.346, 5.304, 11.695], [9.56, 9.828, 8.465], [5.451, 9.581, 11.026], [1.297, 8.131, 5.553], [8.535, 5.989, 10.405], [2.914, 9.568, 9.729], [8.597, 4.931, 5.854], [6.118, 0.453, 13.557], [7.533, 2.068, 9.875], [0.864, 2.152, 11.882], [0.085, 3.268, 6.466], [7.033, 5.491, 15.55], [5.513, 6.381, 11.096], [8.351, 9.051, 7.71], [9.152, 0.88, 8.295], [5.559, 10.349, 7.087], [4.278, 0.988, 9.787], [8.579, 8.041, 11.934], [2.138, 6.81, 7.729], [8.405, 0.208, 11.51], [9.78, 9.248, 9.922], [8.869, 5.053, 17.816], [1.758, 1.316, 10.782], [9.245, 4.48, 8.437], [2.243, 1.184, 8.12], [7.773, 6.522, 7.805], [8.899, 6.448, 11.88], [6.626, 3.927, 15.831], [9.147, 3.828, 6.929], [1.614, 5.299, 5.671], [0.271, 10.377, 17.349], [8.038, 7.598, 5.468], [1.598, 0.23, 5.718], [6.657, 4.666, 9.064], [1.607, 3.85, 6.475], [4.051, 5.562, 8.987], [10.165, 6.702, 6.834], [6.602, 9.758, 5.947], [8.466, 1.821, 11.224], [1.216, 6.734, 6.394], [9.944, 2.406, 11.089], [4.892, 3.83, 11.057], [4.555, 9.774, 9.733], [2.69, 1.112, 6.55], [7.547, 6.559, 14.423], [1.559, 3.666, 11.9], [9.393, 9.394, 11.483], [0.136, 9.561, 12.405], [2.926, 8.341, 14.426], [8.066, 5.465, 8.985], [2.394, 5.773, 12.846], [7.541, 2.428, 12.381], [8.619, 6.443, 6.432], [5.19, 9.317, 8.318], [2.451, 5.576, 8.742], [8.099, 9.102, 6.098], [5.573, 3.978, 21.715], [4.103, 7.478, 23.102], [2.807, 2.231, 23.477], [4.445, 10.434, 18.719], [5.25, 9.228, 23.528], [1.676, 5.686, 19.814], [3.775, 4.834, 17.792], [8.102, 3.979, 21.525], [2.506, 4.186, 14.967], [6.689, 5.728, 22.006], [1.438, 2.231, 22.002], [9.043, 2.536, 18.71], [7.02, 5.8, 19.81], [8.486, 10.294, 14.812], [1.44, 9.23, 22.0], [3.427, 3.354, 16.506], [0.001, 2.228, 23.529], [5.538, 1.408, 18.003], [5.349, 9.619, 15.965], [2.808, 9.233, 23.475], [2.806, 5.734, 23.476], [4.103, 0.478, 23.105], [7.69, 3.969, 19.084], [4.37, 1.537, 16.236], [7.28, 9.109, 15.794], [3.343, 7.886, 18.086], [1.881, 0.038, 17.684], [1.559, 2.205, 19.927], [4.427, 0.32, 14.444], [2.853, 7.48, 21.518], [3.992, 8.911, 13.347], [5.248, 5.727, 23.528], [3.839, 2.426, 18.733], [8.057, 5.731, 23.481], [6.676, 2.128, 19.728], [1.512, 5.97, 14.934], [0.323, 3.98, 21.716], [7.275, 9.298, 19.879], [0.324, 7.48, 21.715], [0.001, 9.23, 23.528], [9.354, 7.479, 23.108], [10.47, 1.101, 16.319], [9.957, 10.407, 18.741], [2.484, 3.895, 19.273], [7.715, 7.854, 17.412], [9.657, 6.769, 16.851], [4.102, 3.977, 23.106], [8.103, 0.48, 21.523], [9.953, 7.376, 18.876], [8.059, 2.232, 23.482], [8.104, 7.478, 21.523], [2.672, 0.546, 19.453], [7.233, 0.383, 17.615], [6.69, 2.23, 22.008], [1.688, 9.265, 19.92], [10.439, 8.99, 16.575], [6.392, 3.56, 17.461], [2.852, 0.48, 21.519], [5.575, 0.48, 21.715], [9.355, 0.478, 23.106], [0.324, 0.48, 21.711], [1.438, 5.731, 22.002], [1.608, 7.481, 18.928], [5.249, 2.229, 23.532], [6.691, 9.229, 22.005], [8.267, 0.629, 19.339], [5.577, 7.479, 21.714], [9.353, 3.979, 23.109], [8.058, 9.232, 23.48], [8.023, 7.531, 19.386], [2.85, 3.98, 21.521], [0.0, 5.73, 23.53], [10.419, 5.923, 12.164], [5.565, 1.545, 11.601], [2.703, 9.748, 15.272], [5.524, 8.011, 12.274], [1.218, 6.638, 16.972], [4.063, 6.54, 17.008], [3.618, 9.542, 17.092], [0.23, 10.098, 14.442], [7.822, 2.931, 15.402], [1.376, 7.884, 14.175], [7.721, 1.446, 14.103], [3.858, 4.048, 13.097], [8.736, 7.442, 15.116], [6.48, 7.761, 14.196], [10.26, 5.216, 15.475], [3.962, 1.873, 13.134], [9.961, 3.226, 16.715], [7.98, 5.803, 13.059]]}, "structure_after_r2SCAN": {"cell_angstrom": [10.5, 10.5, 29.0], "elements": "O O O O O O O O O Si O O Si Si O Si Si Si O O O O O O O Si O O O O O Si O O O O O O O O O O Si Si Si O Si O O O Si O O O Si Si O O Si Si Si O Si O Si Si O O Si O Si Si O Hf O O O O O O O Hf Hf O O O Hf Hf O Hf O O O Hf Hf O Hf O O O Hf O O O O O O Hf O O O O Hf O O Hf O Hf Hf O O O O Hf O Hf O O O O O Hf O Hf Hf O Hf Hf O Hf O Hf O O O Y O Mg O Mg Mg Y O O Mg Y O O O O Y O", "tags": "100100010010101110101101110110001101111000110010000000101110111110110000222121121221112121122211111112121211212221111122122112111222221221222122111111111111111111", "positions_angstrom": [[0.73, 1.762, 13.268], [7.977, 2.748, 7.095], [0.426, 9.484, 7.677], [5.274, 4.143, 14.947], [2.584, 2.646, 5.967], [4.185, 0.449, 6.429], [9.515, 9.741, 5.491], [1.612, 5.797, 10.1], [2.039, 4.202, 7.994], [7.746, 1.691, 8.29], [3.585, 7.238, 15.051], [6.371, 1.012, 7.834], [2.69, 0.756, 9.605], [0.568, 9.525, 6.051], [1.718, 3.769, 17.283], [5.311, 5.167, 10.035], [1.371, 5.434, 11.639], [9.56, 9.828, 8.465], [5.577, 9.663, 10.965], [1.297, 8.131, 5.553], [8.54, 6.046, 10.381], [2.968, 9.635, 9.793], [8.597, 4.931, 5.854], [6.239, 0.673, 13.481], [7.556, 2.139, 9.841], [0.935, 2.304, 11.8], [0.085, 3.268, 6.466], [7.12, 5.816, 15.504], [5.487, 6.377, 11.111], [8.351, 9.051, 7.71], [9.152, 0.88, 8.295], [5.559, 10.349, 7.087], [4.342, 1.046, 9.726], [8.638, 8.142, 11.906], [2.138, 6.81, 7.729], [8.45, 0.316, 11.434], [9.8, 9.243, 9.904], [9.007, 5.358, 17.63], [1.874, 1.446, 10.772], [9.245, 4.48, 8.437], [2.243, 1.184, 8.12], [7.773, 6.522, 7.805], [8.934, 6.546, 11.835], [6.747, 4.231, 15.67], [9.147, 3.828, 6.929], [1.614, 5.299, 5.671], [0.406, 10.699, 17.185], [8.038, 7.598, 5.468], [1.598, 0.23, 5.718], [6.657, 4.666, 9.064], [1.607, 3.85, 6.475], [4.051, 5.562, 8.987], [10.165, 6.702, 6.834], [6.602, 9.758, 5.947], [8.554, 1.923, 11.152], [1.216, 6.734, 6.394], [10.032, 2.481, 10.958], [4.937, 3.834, 10.962], [4.608, 9.836, 9.732], [2.69, 1.112, 6.55], [7.632, 6.823, 14.321], [1.605, 3.815, 11.825], [9.431, 9.499, 11.447], [0.203, 9.742, 12.304], [3.023, 8.576, 14.268], [8.066, 5.465, 8.985], [2.473, 5.962, 12.694], [7.663, 2.603, 12.285], [8.619, 6.443, 6.432], [5.19, 9.317, 8.318], [2.451, 5.576, 8.742], [8.099, 9.102, 6.098], [5.732, 4.348, 21.476], [4.262, 7.849, 22.863], [2.966, 2.602, 23.238], [4.578, 10.758, 18.541], [5.409, 9.599, 23.289], [1.822, 6.05, 19.59], [3.923, 5.153, 17.552], [8.262, 4.35, 21.286], [2.622, 4.415, 14.784], [6.848, 6.099, 21.767], [1.598, 2.602, 21.763], [9.162, 2.862, 18.506], [7.148, 6.15, 19.583], [8.613, 10.557, 14.674], [1.599, 9.601, 21.761], [3.558, 3.629, 16.326], [0.16, 2.599, 23.29], [5.671, 1.72, 17.821], [5.433, 9.844, 15.832], [2.967, 9.604, 23.236], [2.966, 6.105, 23.237], [4.262, 0.849, 22.866], [7.819, 4.309, 18.883], [4.511, 1.806, 16.051], [7.368, 9.405, 15.625], [3.468, 8.174, 17.868], [2.021, 0.396, 17.469], [1.705, 2.581, 19.697], [4.515, 0.552, 14.309], [3.012, 7.851, 21.279], [4.075, 9.146, 13.183], [5.407, 6.098, 23.289], [3.966, 2.765, 18.488], [8.216, 6.102, 23.242], [6.808, 2.461, 19.519], [1.637, 6.199, 14.779], [0.482, 4.351, 21.477], [7.398, 9.654, 19.648], [0.483, 7.851, 21.476], [0.16, 9.6, 23.289], [9.513, 7.85, 22.869], [10.567, 1.402, 16.153], [10.098, 10.733, 18.579], [2.628, 4.272, 19.044], [7.84, 8.171, 17.203], [9.785, 7.056, 16.662], [4.261, 4.348, 22.867], [8.262, 0.85, 21.284], [10.065, 7.684, 18.683], [8.218, 2.602, 23.244], [8.264, 7.849, 21.284], [2.807, 0.916, 19.23], [7.362, 0.71, 17.382], [6.849, 2.601, 21.769], [1.837, 9.621, 19.685], [10.604, 9.282, 16.451], [6.503, 3.857, 17.28], [3.012, 0.851, 21.28], [5.734, 0.851, 21.476], [9.515, 0.849, 22.867], [0.483, 0.85, 21.472], [1.597, 6.102, 21.763], [1.724, 7.832, 18.699], [5.409, 2.599, 23.293], [6.85, 9.6, 21.766], [8.401, 0.972, 19.117], [5.736, 7.849, 21.475], [9.512, 4.35, 22.87], [8.218, 9.603, 23.241], [8.146, 7.882, 19.171], [3.009, 4.351, 21.282], [0.159, 6.101, 23.291], [10.446, 6.027, 12.135], [5.669, 1.687, 11.509], [2.802, 9.979, 15.118], [5.566, 8.109, 12.2], [1.326, 6.927, 16.778], [4.291, 6.863, 16.807], [3.743, 9.843, 16.939], [0.336, 10.317, 14.323], [7.959, 3.264, 15.233], [1.486, 8.107, 14.015], [7.832, 1.716, 14.027], [3.991, 4.276, 12.961], [8.848, 7.723, 14.928], [6.547, 7.992, 14.058], [10.363, 5.498, 15.296], [4.061, 2.08, 13.026], [10.085, 3.526, 16.518], [7.998, 5.941, 13.016]]}, "run_times": ["melt and quench of 2 cells with the learned potential PET-MAD, 64 runs (162 atoms): 3,751 to 5,517 s each on 4 vCPUs (AMD EPYC).", "r²SCAN relaxation, 128 runs (162 atoms): 134 to 1,151 s each on 16 vCPUs (AMD EPYC, Intel Xeon).", "HSE06 single point, 4 runs (162 atoms): 426 to 586 s each on 16 vCPUs (AMD EPYC)."]}